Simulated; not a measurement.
{"formula": "BaCO3", "space_group": "P2_1/m", "property": "band gap under pressure", "method": {"name": "r²SCAN, from cells of slightly less and more volume with the shape and atoms relaxed, at 0 K", "program": "dft", "known_error": "In our tests of r²SCAN on nine mostly stiff crystals without moments, the gap's dE/d ln V was on average 1.0 eV from the measured one and its dE/dP 7 meV per GPa, though a soft crystal's error per GPa can be many times that."}, "notes": ["The remaining notes are on the crystal's structure and ground state.", "The gap in r²SCAN is typically 20 to 30% too narrow, by our tests."], "values": {"gap_slope_with_pressure_meV_per_GPa": 24.5, "gap_slope_with_log_volume_eV": -1.01, "least_direct_gap_slope_with_log_volume_eV": -1.24, "hydrostatic_bulk_modulus_GPa": 41.1}, "measured": ["Measured on BaCO3 (witherite, Pnma): bulk modulus 50 GPa (diamond-anvil direct volume measurement).", "Measured on BaCO3 (witherite, Pnma): bulk modulus 50.4 GPa (single crystal, 298 K, high-pressure X-ray diffraction).", "Measured on BaCO3 (Pnma): bulk modulus 48 GPa (powder, high-pressure X-ray diffraction)."], "structure": {"cell": {"a": 4.553, "b": 5.297, "c": 6.903, "beta": 109.53}, "sites": [["Ba", "2e", 0.1661, 0.25, 0.2704], ["C", "2e", 0.2435, 0.25, 0.7425], ["O", "2e", 0.0791, 0.25, 0.8629], ["O", "4f", 0.3177, 0.0395, 0.6778]], "relaxed_in": "r²SCAN", "starting_structure": "a calculated one from the Alexandria database"}, "ground_state": {"method": "r²SCAN", "program": "dft", "energy_above_hull_meV_per_atom": 15, "band_gap_eV": 5.02, "magnetic_order": "none"}, "notes_on_the_results": {"notes": ["With 2% less and more volume (steps of 0.02 in ln V), and the shape and atoms relaxed, the pressure changes by +0.80 and −0.84 GPa, which is a bulk modulus of 41.1 GPa. Each 1% of volume changes a by 0.26%, b by 0.10% and c by 0.25%, and the angles too.", "The r²SCAN gap changes by +18 meV when squeezed and by −22 meV when stretched, so dE/d ln V is −1.01 eV and dE/dP is 24.5 meV per GPa.", "The least direct gap changes by +22 meV when squeezed and by −27 meV when stretched, so its dE/d ln V is −1.24 eV and its dE/dP is 30.1 meV per GPa.", "The remaining notes are on the crystal's structure and ground state.", "The crystal lies 15 meV per atom above another structure of this formula, a measured one (COD 9013804) in space group Pnma."]}, "run_times": {"this_property": ["r²SCAN relaxation in a fixed cell, 9 runs (10 atoms, 240 k-points): from 6 s to 25 s (both of those: 3 steps) on 16 vCPUs, summing to 2.2 min.", "r²SCAN single point with band energies, 3 runs (10 atoms, 60 k-points): from 20 s (bands at 72 k-points) to 21 s (bands at 75 k-points) on 4 vCPUs (Intel Xeon), summing to 61 s.", "Together these used 39 vCPU-minutes."]}}